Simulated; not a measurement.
{"formula": "AlN", "space_group": "P4_2/mnm", "property": "point defect", "of": {"defect": "interstitial H"}, "method": {"name": "r²SCAN supercell at one k-point, searched from several starting structures in PBEsol, corrected for its size, and set against HSE06's band edges", "program": "VASP 6.6.1, with our DFT code for the band edges and the permittivity, and pydefect 0.10.1 for the correction", "known_error": "Hydrogen's levels were 0.07 eV from measured ones on average in eight semiconductors, though in wide gaps it came out deep where a shallow state is also seen; formation energies were 0.5 eV off for Schottky and Frenkel pairs, nearly all in halides, and a like calculation of neutral oxygen vacancies was 0.8 eV off."}, "notes": ["Charges from +1 to −1 were calculated, in a supercell of 64 atoms whose images lie 9.7 Å apart. There, at one mean-value k-point, away from Γ, VASP relaxed eleven defect structures with PBEsol, and then, with r²SCAN, the best at each charge that the defect held. A relaxation stops, often at its first step in the second functional, once it is predicted to gain under 4 meV more in the first or 8 meV in the second, and that gain is counted. One that runs out of steps may have up to 50 meV left. The size correction (after Kumagai and Oba) uses a static permittivity of 6.9 to 8.3 by axis.", "The remaining notes are on the crystal's structure and ground state.", "The gap in r²SCAN is typically 20 to 30% too narrow, by our tests."], "caution": "Some of these results are doubtful; see the notes after them.", "values": {"host_band_gap_eV": 5.2, "stable_charges": [1, -1], "transition_levels": [{"charges": "+1/-1", "above_valence_band_eV": 3.41, "below_conduction_band_eV": 1.8}], "formation_energy_with_fermi_level_at_valence_band_top_eV": {"+1": -0.45, "0": 3.55, "-1": 6.36}, "formation_energy_with_fermi_level_in_mid_gap_eV": 2.15, "growth_for_these_energies": {"favours_the_defect": "most", "chemical_potentials_from_elements_at_0_K_eV": {"H": -0.71}, "in_equilibrium_with": ["H₂ gas at 1000 K and 1 bar"]}}, "structure": {"cell": {"a": 5.286, "c": 3.1}, "sites": [["Al", "4f", 0.1768, 0.1768, 0], ["N", "4g", 0.1848, 0.8152, 0]], "relaxed_in": "r²SCAN", "starting_structure": "a calculated one from the Open Quantum Materials Database"}, "ground_state": {"method": "r²SCAN", "program": "our DFT code", "energy_above_hull_meV_per_atom": 33, "magnetic_order": "none"}, "notes_on_the_results": {"notes": ["Aligned by the mean electrostatic potential, HSE06's valence-band top lies 0.66 eV below r²SCAN's, and its conduction-band bottom 0.04 eV above r²SCAN's, whose gap is 4.51 eV with the supercell's settings. Unless it is said below, a deep level stays put while those edges move, so its depth changes by that edge's shift.", "The level (+1/−1) takes more than one electron at once (negative U), and there the charge 0 lies 0.59 eV higher.", "At a charge of +1, it has 1 N at 1.04 Å. At a charge of −1, it has 4 Al at 1.96 Å and 4 N at 2.26 Å.", "H₂ is taken as no richer than at 1000 K and 1 bar, and all else is at 0 K. With the Fermi level less than 0.45 eV above the valence-band top its energy is below zero, so it would form until it had pushed the Fermi level back.", "Only the nearest neighbours are listed, so longer bonds may be left out. HSE06 often makes so wide a gap too narrow, by a few tenths of an eV or, in the widest, by over 2 eV, so levels may lie further from one edge or both than is given, and one just inside the true gap may be missed. The edges' error also passes into the formation energies of charged states, and of those with a shallow or localised carrier.", "The remaining notes are on the crystal's structure and ground state.", "The crystal lies 33 meV per atom above another structure of this formula, a measured one (COD 9008860) in space group P6_3mc."]}, "run_times": {"this_property": ["Our DFT code, r²SCAN single point (8 atoms, 90 k-points): 4 s on 4 vCPUs (AMD EPYC).", "Our DFT code, HSE06 single point with band energies (8 atoms, 54 k-points, bands at 1 k-point): 7 s on 16 vCPUs (AMD EPYC).", "Our DFT code, r²SCAN single point with band energies (8 atoms, 250 k-points, bands at 4 k-points): 5 s on 4 vCPUs (AMD EPYC).", "Our DFT code, r²SCAN DFPT Γ-point phonons, permittivity and Born charges with their ground state (8 atoms, 90 k-points, further k-points of its own for the field's response): 16 s on 4 vCPUs (AMD EPYC).", "pydefect, finite-size charge corrections, 11 runs: 2 to 3 s each on 4 vCPUs (AMD EPYC), summing to 24 s.", "Its runs, timed or not, include those on the perfect crystal, and any on an element, but not those behind its hull of competing phases."]}}